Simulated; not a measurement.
{"title": "COF₂ breaking the Si–N back bond of (*N)₂SiF₂, on β-Si₃N₄(0001) with 6.0 F and 6.0 NH per nm² (after 1 HF)", "sort": "cleavage of a back bond", "process": "chemical etching, by neutral molecules or atoms in a vacuum, with no ions, light or solvent", "equation": "(*N)₂SiF₂ + COF₂(g) → (*N)SiF₃ + *N(COF)", "notation": "A star marks an atom that is bound to the rest of the solid, a dot a dangling bond, and (g) one molecule or atom in the gas.", "surface": "β-Si₃N₄(0001) with 6.0 F and 6.0 NH per nm². The surface had already been through (*N)₂(*NH)SiF + HF(g) → (*N)₂SiF₂···*NH₂. Each earlier step gave the lowest such product that a search found, whatever its barrier. The reacting atom also has a dative bond to *NH₂, which the step's equation leaves out.", "molecules": ["COF₂, carbonyl fluoride"], "series": [{"series": "A molecule breaks one of a surface atom's bonds (the proton's relay: none; the surface: β-Si₃N₄(0001) with 6.0 F and 6.0 NH per nm²; the site: 1; the bond: to *N (a back bond); the atom's end groups: F₂; the atom's bonds to the solid: 2; the earlier steps: 1 × HF)", "what_changes": "the etchant", "here": "COF₂"}, {"series": "A molecule breaks one of a surface atom's bonds (the etchant: COF₂; the proton's relay: none; the atom's end groups: F₂; the atom's bonds to the solid: 2; the earlier steps: 1 × HF; the kind of bond: one to the solid)", "what_changes": "the surface and its site", "here": "β-Si₃N₄(0001) with 6.0 F and 6.0 NH per nm²; site 1; (*N)₂SiF₂; bond to *N (a back bond)"}, {"series": "A molecule breaks one of a surface atom's bonds (the etchant: COF₂; the proton's relay: none; the surface: β-Si₃N₄(0001) with 6.0 F and 6.0 NH per nm²; the site: 1; the atom's end groups at first: F; the kind of bond: one to the solid; the earlier steps' gas: HF)", "what_changes": "the number of earlier steps on that atom", "here": "1, (*N)₂SiF₂, bond to *N (a back bond)"}], "method": {"slab": "The slab was cut from the bulk crystal, with five atomic planes. Its lowest layers are held at the bulk's places, and their cut bonds are capped with H. Its top was annealed with the learned potential PET-MAD-S 1.6, and r²SCAN+rVV10 then chose among several forms. For this record DFT relaxed all but the 60 held atoms of the slab's 143 (Si₄₅N₆₀H₂₈F₁₀), in a periodic cell of 13.16 by 13.16 Å at 120° (1.50 nm²) that is 25 Å high. The cell's sides and the held atoms' places were set beforehand, with our DFT code, another plane-wave PAW code.", "dft": "Plane-wave PAW DFT in VASP 6.6.1, with a cutoff of 500 eV, the Γ point alone, Gaussian smearing of 0.01 eV and a dipole correction. Each gas is one molecule in a box, at the same cutoff. The PAW datasets are VASP's C_GW_new, F_GW_new, H_GW, N_GW_new, O_GW_new and Si, whose projectors are applied in real space on slabs. Structures were converged on r²SCAN+rVV10's own forces, to 0.03 eV/Å unless a doubt says otherwise, by our optimiser, in which a learned potential only chooses the next point. Each energy is then a single point from a fresh start, with its total moment held at a whole number. Where a closed shell on a slab had orbitals that polarise easily, or a narrow gap, a start with opposed moments was tried too, and a triplet if that won, if the gap was narrow or, in r²SCAN+rVV10, if one atom had filled and empty levels close together. A molecule with a small gap was tried at other total moments. Other methods began from r²SCAN+rVV10's moments, and on a slab kept an open shell's total. The lowest state is given, and that search can miss a lower one. The values in HSE06-D3(BJ), rev-vdW-DF2 and RPBE are such single points on r²SCAN+rVV10's structures, and not those methods' own minima or saddles. RPBE has no dispersion term, so can put a state that dispersion binds, as it does a large adsorbed molecule, far too high. Short launches in RPBE start each run, seed its spins, and print the charges of r²SCAN+rVV10's orbitals, which they then hold still. Their energies and forces, of which VASP can warn, aren't used. HSE06's exact exchange is on VASP's coarser grid (PRECFOCK = Fast), which by an estimate puts about 1% of such cases off by 0.02 to 0.05 eV, or over 10% of a small value.", "search": "Paths were searched with the potential PET-MAD (PET-MAD-S 1.6, learned from r²SCAN without spin), with D3(BJ) added. From 2 choices of reacting atoms it relaxed 112 poses with the bonds half made, tried to climb from 5 of them to saddles, and drove the bonds from 10 other starts, and found 7 paths, repeats included. 4 of the lowest paths were then tried in DFT. The record gives one that runs downhill from the gas if there is one, and otherwise the lowest, preferring those without side reactions. Each saddle has a negative curvature in DFT, and was followed down on both sides. A lower path, or another reaction altogether, may exist. Any barrier between the gas and the path's start wasn't searched for in DFT. Beside those counts, a second search from 23 new starts, with another learned potential, offered DFT two further paths. The lowest product was also sought by a second search, from new starts.", "zero_point_terms": "They are harmonic, from the vibrations of 14 atoms at and around the reacting bonds, with all the others held. DFT's are from central differences of 0.03 Å, which soften the turning of an X–H, so that a free H₂'s or HF's reads up to about 200i cm⁻¹. "}, "known_errors": ["Where 17 saddles from the same search were set against experiments, mostly for small molecules on silicon and metals, r²SCAN+rVV10's energy from the gas was off by 0.38 eV on average (70% of their mean size), and too low in 16. Against seven measured activation energies of eliminations from silanes, halodisilanes and germanes in the gas, r²SCAN+rVV10 with zero-point terms was off by 0.18 eV on average (8%), and missed our mark on the changes between like reactions (0.28 eV off, or about 100% of their mean size). On those molecules ωB97M-V (7%) and CCSD(T) (5%) met our marks. The highest step of one atom's removal didn't predict the measured activation energies of eight whole etches of Si and SiO₂, and missed our mark. Three of those, all by halogens or their atoms, had a stage for which no path to a stable product was found, and the other five were off by 0.8 eV on average (about 80%). These checks, and any counts of repeated searches, are from calculations in our DFT code, another code. The quickest 26 of 28 steps that were searched afresh in both codes had the same sort of outcome, though in one a search found only a part of the path. Their r²SCAN+rVV10 barriers and other energies differed by a mean 0.018 eV (under 2%), and by at most 0.05 eV but for two reaction energies (0.13 and 0.28 eV), whose searches probably found different products. The other 2 weren't compared.", "In a random 44 steps with a whole barrier, a harder search from another seed moved that by a mean 0.04 eV (3%), and lowered no highest saddle by over 0.05 eV, but in two it found only a barrier 0.3 or 0.5 eV (5 or 48%) higher. Of eight with a partial or stray path, it lowered one by 1.05 eV (75% of those barriers' mean). Of 11 with no barrier, it gave a saddle in one. ", "Energies are electronic ones, extrapolated to no smearing, with no zero-point, thermal or entropy terms and no spin–orbit coupling. They hold for this slab and coverage, and the slab's size wasn't varied for this case.", "A surface that earlier steps prepared may not be in its lowest form. "], "reacting_bonds": {"mechanism_searched": "The reacting Si atom gains F, and the N atom from which it parts gains COF.", "site_and_mechanism": "directly", "bonds_to_form": ["Si85–F146", "N94–C144"], "bonds_to_break": ["F146–C144", "Si85–N94"]}, "outcome": "One saddle was found on the path.", "values": [{"quantity": "barrier", "definition": "The energy of the saddle less that of the path's start.", "eV": {"r²SCAN+rVV10": 1.32, "HSE06-D3(BJ)": 1.67, "rev-vdW-DF2": 1.31, "RPBE": 2.01}, "agreement": "The slab's 3 methods with dispersion span 0.36 eV, or 27% of r²SCAN+rVV10's value.", "zero_point_term_to_add_eV": {"r²SCAN+rVV10": -0.02}}, {"quantity": "saddle's energy from the gas", "definition": "The energy of the saddle less that of the reactants apart. It's negative where the saddle lies below the gas's level.", "eV": {"r²SCAN+rVV10": 1.01, "HSE06-D3(BJ)": 1.45, "rev-vdW-DF2": 1.09, "RPBE": 2.16}, "agreement": "The slab's 3 methods with dispersion agree on the sign, and span 0.44 eV, or 44% of r²SCAN+rVV10's value. RPBE, without dispersion, has the same sign as r²SCAN+rVV10.", "zero_point_term_to_add_eV": {"r²SCAN+rVV10": 0.0}}, {"quantity": "reverse barrier", "definition": "The energy of the saddle less that of the path's end.", "eV": {"r²SCAN+rVV10": 0.92, "HSE06-D3(BJ)": 1.04, "rev-vdW-DF2": 0.75, "RPBE": 0.78}, "agreement": "The slab's 3 methods with dispersion span 0.29 eV, or 32% of r²SCAN+rVV10's value.", "zero_point_term_to_add_eV": {"r²SCAN+rVV10": -0.05}}, {"quantity": "largest rise", "definition": "Each method's own largest rise from one state to a later one, between the reactants and the products, among the states that it calculated. In r²SCAN+rVV10 it's from the path's start to the saddle.", "eV": {"r²SCAN+rVV10": 1.32, "HSE06-D3(BJ)": 1.67, "rev-vdW-DF2": 1.31, "RPBE": 2.16}, "agreement": "The slab's 3 methods with dispersion span 0.36 eV, or 27% of r²SCAN+rVV10's value.", "zero_point_term_to_add_eV": {"r²SCAN+rVV10": -0.02}}, {"quantity": "adsorption energy", "definition": "The energy of the path's start less that of the reactants apart. It's negative where the gas binds, before it reacts. Only places near the reacting sites were searched.", "eV": {"r²SCAN+rVV10": -0.31, "HSE06-D3(BJ)": -0.22, "rev-vdW-DF2": -0.22, "RPBE": 0.15}, "agreement": "The slab's 3 methods with dispersion agree on the sign, and span 0.09 eV, or 29% of r²SCAN+rVV10's value. RPBE, without dispersion, has the opposite sign to r²SCAN+rVV10.", "zero_point_term_to_add_eV": {"r²SCAN+rVV10": 0.02}}, {"quantity": "reaction energy", "definition": "The energy of the path's end less that of the reactants apart. It's negative where the step releases energy. The product is the minimum in which this path ends, and may not be the lowest.", "eV": {"r²SCAN+rVV10": 0.09, "HSE06-D3(BJ)": 0.41, "rev-vdW-DF2": 0.35, "RPBE": 1.38}, "agreement": "The slab's 3 methods with dispersion agree on the sign, and span 0.32 eV. RPBE, without dispersion, has the same sign as r²SCAN+rVV10.", "zero_point_term_to_add_eV": {"r²SCAN+rVV10": 0.05}}, {"quantity": "reaction energy to the lowest product found", "definition": "The same equation's energy, to the lowest product of a separate search over sites and conformers, which a learned potential proposed and DFT relaxed. No path to that product was calculated. This case's series take this value. Its route or site: directly. In it Si85 is bonded to F146, F133, F142, N79, N99 and N103; N94 is bonded to C144, Si91 and Si88; C144 is bonded to O145, F147 and N94; F146 is bonded to Si85. The lowest product also has Si85–N103 formed, which its energy includes.", "eV": {"r²SCAN+rVV10": -0.5, "HSE06-D3(BJ)": -0.19, "rev-vdW-DF2": -0.26, "RPBE": 1.0}, "agreement": "The slab's 3 methods with dispersion agree on the sign, and span 0.31 eV, or 62% of r²SCAN+rVV10's value. RPBE, without dispersion, has the opposite sign to r²SCAN+rVV10."}], "rate_constants": {"about": "log₁₀ of rates in s⁻¹ over one saddle at one site, by harmonic transition-state theory. Each takes its method's energies, and r²SCAN+rVV10's quantum vibrations of the atoms that the zero-point terms cover, with those under 50 cm⁻¹ raised to that. The spread is that of the methods with dispersion. It isn't the whole error, since tunnelling, other paths, anharmonic motion and the other atoms' entropy are left out. None is given where a barrier is too low for the theory, or from a molecule that the method binds by under 3kT. They haven't been checked against measurements, and aren't rates of growth or etching.", "tables": [{"of": "From the gas over the saddle. It's for a free site and an ideal gas at 1 Torr, and holds while adsorbed molecules mostly desorb again. None is given where they would mostly fill the site.", "rates": [{"celsius": 25, "log10_per_second": {"r²SCAN+rVV10": -17.6, "HSE06-D3(BJ)": -25.1, "rev-vdW-DF2": -19.1, "RPBE": -37.0}, "spread_in_decades": 7.5}, {"celsius": 250, "log10_per_second": {"r²SCAN+rVV10": -10.1, "HSE06-D3(BJ)": -14.4, "rev-vdW-DF2": -11.0, "RPBE": -21.2}, "spread_in_decades": 4.3}, {"celsius": 600, "log10_per_second": {"r²SCAN+rVV10": -5.9, "HSE06-D3(BJ)": -8.5, "rev-vdW-DF2": -6.4, "RPBE": -12.6}, "spread_in_decades": 2.6}]}, {"of": "From the path's start over the saddle. The molecule can desorb instead, so this doesn't rank gases by how readily they react.", "rates": [{"celsius": 25, "log10_per_second": {"r²SCAN+rVV10": -11.4, "HSE06-D3(BJ)": -17.3, "rev-vdW-DF2": -11.2, "RPBE": null}, "spread_in_decades": 6.1}, {"celsius": 250, "log10_per_second": {"r²SCAN+rVV10": -2.1, "HSE06-D3(BJ)": -5.5, "rev-vdW-DF2": -2.0, "RPBE": null}, "spread_in_decades": 3.5}, {"celsius": 600, "log10_per_second": {"r²SCAN+rVV10": 2.8, "HSE06-D3(BJ)": null, "rev-vdW-DF2": null, "RPBE": null}}]}, {"of": "Backwards from the path's end over the saddle.", "rates": [{"celsius": 25, "log10_per_second": {"r²SCAN+rVV10": -2.2, "HSE06-D3(BJ)": -4.2, "rev-vdW-DF2": 0.8, "RPBE": 0.2}, "spread_in_decades": 5.0}, {"celsius": 250, "log10_per_second": {"r²SCAN+rVV10": 4.2, "HSE06-D3(BJ)": 3.1, "rev-vdW-DF2": 5.9, "RPBE": 5.6}, "spread_in_decades": 2.8}, {"celsius": 600, "log10_per_second": {"r²SCAN+rVV10": 7.7, "HSE06-D3(BJ)": 7.0, "rev-vdW-DF2": 8.7, "RPBE": 8.5}, "spread_in_decades": 1.7}]}]}, "states": {"about": "All of these are r²SCAN+rVV10's, unless a key names another method. An atom's number is its place in the cell, and a bonded neighbour is any atom within about 1.3 times the sum of the covalent radii, which at a saddle can be a mere contact. Energies count from the surface before the step, with any arriving gas far away. An imaginary wavenumber is from DFT's curvature along a direction that the optimiser's model gave, so its size is roughly a lower limit. Stiff vibrations are the harmonic ones above 1300 cm⁻¹, of the atoms around the reacting bonds alone. A slab's gap and edges are those of the whole thin slab at its k-points, surface states and underside included, so they aren't the material's own. Where a molecule has no bound empty level, its LUMO is a state of its box. The dipole is the whole cell's, and is positive where its positive end is on top. Bader's charges are from VASP's smooth valence density, in basins that critic2 found, and in tests lay up to 0.23 e from those of our DFT code (about 6% of Si's, and 10% of H's). ", "in_order": [{"state": "the surface before the step", "is": "a minimum", "lengths_Å": {"Si85–N94": 1.74}, "stiff_vibrations_per_cm": [1582, 3388, 3413], "bonded_neighbours_Å": {"Si85": "F133 1.65, F142 1.66, N94 1.74, N79 1.82, N99 1.96", "N94": "Si91 1.71, Si88 1.72, Si85 1.74"}, "bader_charges_e": {"Si85": 3.18, "N94": -2.31}, "gap_eV": {"r²SCAN+rVV10": 4.61, "HSE06-D3(BJ)": 5.0}, "band_edges_from_the_vacuum_eV": {"r²SCAN+rVV10": {"highest_filled": -6.47, "lowest_empty": -1.86}, "HSE06-D3(BJ)": {"highest_filled": -7.13, "lowest_empty": -2.13}}, "dipole_e_Å": -1.12}, {"state": "the arriving gas", "is": "a molecule of COF₂", "lengths_Å": {"F146–C144": 1.32}, "stiff_vibrations_per_cm": [1967], "bonded_neighbours_Å": {"C144": "O145 1.17, F146 1.32, F147 1.32", "F146": "C144 1.32"}, "bader_charges_e": {"C144": 2.46, "F146": -0.65}, "homo_lumo_gap_eV": {"r²SCAN+rVV10": 7.49, "HSE06-D3(BJ)": 9.05}}, {"state": "the path's start", "is": "a minimum", "energy_eV": -0.31, "lengths_Å": {"Si85–F146": 4.24, "N94–C144": 3.39, "F146–C144": 1.31, "Si85–N94": 1.73}, "stiff_vibrations_per_cm": [1575, 1941, 3385, 3409], "bonded_neighbours_Å": {"Si85": "F133 1.65, F142 1.67, N94 1.73, N79 1.82, N99 1.95", "N94": "Si91 1.71, Si88 1.72, Si85 1.73", "C144": "O145 1.18, F146 1.31, F147 1.31", "F146": "C144 1.31"}, "bader_charges_e": {"Si85": 3.18, "N94": -2.31, "C144": 2.46, "F146": -0.65, "sum over the atoms from the gas": -0.01}, "gap_eV": {"r²SCAN+rVV10": 4.61, "HSE06-D3(BJ)": 4.98}, "dipole_e_Å": -1.04}, {"state": "the saddle", "is": "a saddle", "energy_eV": 1.01, "lengths_Å": {"Si85–F146": 2.12, "N94–C144": 1.77, "F146–C144": 1.55, "Si85–N94": 1.99}, "angles_deg": {"C144–F146–Si85": 98, "N94–Si85–F146": 69, "F146–C144–N94": 89, "Si85–N94–C144": 96}, "imaginary_wavenumber_per_cm": 282, "stiff_vibrations_per_cm": [1616, 1814, 3312, 3436], "bonded_neighbours_Å": {"Si85": "F133 1.64, F142 1.66, F146 2.12, N79 1.80, N99 1.90, N94 1.99", "N94": "C144 1.77, Si88 1.81, Si91 1.81, Si85 1.99", "C144": "O145 1.19, F147 1.35, F146 1.55, N94 1.77", "F146": "C144 1.55, Si85 2.12"}, "bader_charges_e": {"Si85": 3.19, "N94": -1.96, "C144": 2.11, "F146": -0.64, "sum over the atoms from the gas": -0.42}, "gap_eV": {"r²SCAN+rVV10": 4.6, "HSE06-D3(BJ)": 4.97}, "dipole_e_Å": -1.49}, {"state": "the path's end", "is": "a minimum", "energy_eV": 0.09, "lengths_Å": {"Si85–F146": 1.66, "N94–C144": 1.41, "F146–C144": 2.44, "Si85–N94": 2.83}, "stiff_vibrations_per_cm": [1590, 1868, 3293, 3501], "bonded_neighbours_Å": {"Si85": "F142 1.61, F133 1.64, F146 1.66, N79 1.85, N99 1.88", "N94": "C144 1.41, Si91 1.78, Si88 1.79", "C144": "O145 1.19, F147 1.35, N94 1.41", "F146": "Si85 1.66"}, "bader_charges_e": {"Si85": 3.22, "N94": -1.85, "C144": 2.11, "F146": -0.84, "sum over the atoms from the gas": -0.56}, "gap_eV": {"r²SCAN+rVV10": 4.6, "HSE06-D3(BJ)": 4.97}, "dipole_e_Å": -1.52}]}, "structures": {"about": "Positions in Å of the reacting groups and the atoms that hold them, with the vacuum along +z. The minima and saddles are r²SCAN+rVV10's. The slab is periodic in its plane, so two bonded atoms may be printed a cell apart.", "the path's start": "N79 1.92 1.39 11.62; Si85 1.71 2.12 13.28; Si88 3.93 4.05 12.96; Si91 1.19 5.10 12.97; N94 2.24 3.77 13.17; N99 -0.20 2.34 12.95; F133 2.94 1.21 13.88; F142 1.08 2.01 14.82; C144 2.09 4.61 16.44; O145 2.23 5.71 16.04; F146 0.99 4.11 16.95; F147 3.01 3.68 16.48", "the saddle": "N79 1.89 1.36 11.62; Si85 1.48 1.87 13.29; Si88 3.92 4.03 12.97; Si91 1.14 5.15 12.99; N94 2.19 3.73 13.40; N99 -0.28 2.55 13.01; F133 2.81 1.26 14.02; F142 0.61 0.60 13.91; C144 2.20 3.82 15.17; O145 1.95 4.87 15.66; F146 1.13 2.71 15.21; F147 3.30 3.12 15.54", "the path's end": "N79 1.82 1.29 11.67; Si85 1.23 1.45 13.41; Si88 4.01 4.06 13.01; Si91 1.16 5.29 13.04; N94 2.32 4.06 13.59; N99 -0.30 2.46 12.97; F133 2.69 0.98 13.99; F142 0.29 0.16 13.61; C144 2.42 4.08 15.00; O145 1.94 4.84 15.78; F146 0.94 2.14 14.90; F147 3.29 3.13 15.43"}, "notes_on_the_results": {"doubts": ["The crystal's own narrow channels run straight through the slab, to its held back. Its lowest empty level lies at its back."]}, "run_times": ["search for the lowest product with the learned potential PET-MAD and D3(BJ), 4 runs (143 to 147 atoms): 277 to 733 s each on 16 vCPUs (AMD EPYC).", "r²SCAN+rVV10 relaxation in VASP, with the learned potential PET-MAD choosing the steps (141 atoms): 564 s on 16 vCPUs (AMD EPYC).", "r²SCAN+rVV10 single point in VASP, after a rough start in RPBE, 15 runs (141 to 147 atoms): 268 to 786 s each on 32 vCPUs (AMD EPYC, Intel Xeon).", "r²SCAN+rVV10 relaxation of a molecule in VASP, with the learned potential PET-MAD choosing the steps, 2 runs (2 to 4 atoms): 112 to 619 s each on 8 vCPUs (AMD EPYC).", "r²SCAN+rVV10 single point of a molecule in VASP, after a rough start in RPBE, 2 runs (2 to 4 atoms): 80 to 94 s each on 8 vCPUs (AMD EPYC).", "r²SCAN+rVV10 relaxation in VASP, with the learned potential PET-MAD choosing the steps, 11 runs (143 to 147 atoms): 288 to 700 s each on 32 vCPUs (AMD EPYC, Intel Xeon).", "relaxations with the learned potential PET-MAD and D3(BJ) (143 atoms): 330 s on 8 vCPUs (Intel Xeon).", "search for the step's paths with the learned potential PET-MAD and D3(BJ) (147 atoms): 5,917 s on 16 vCPUs (AMD EPYC).", "starts for a second search with the learned potential PET-MAD and D3(BJ) (147 atoms): 506 s on 8 vCPUs (AMD EPYC).", "searches for saddles and their ends with a learned potential, and not DFT (147 atoms): 172 s on one shared H100.", "single points on a second search's paths with the learned potential PET-MAD and D3(BJ) (147 atoms): 96 s on 4 vCPUs (Intel Xeon).", "r²SCAN+rVV10 search for saddles and their ends in VASP, with the learned potential PET-MAD choosing the steps (147 atoms): 5,168 s on 32 vCPUs (AMD EPYC).", "first guesses at the step's saddles with the learned potential PET-MAD and D3(BJ) (147 atoms): 668 s on 16 vCPUs (AMD EPYC).", "relaxations with a learned potential, and not DFT (147 atoms): 36 s on one shared H100.", "checks of the proposed structures with the learned potential PET-MAD and D3(BJ) (147 atoms): 27 s on 8 vCPUs (AMD EPYC).", "rev-vdW-DF2 single point in VASP, after a rough start in RPBE, 5 runs (143 to 147 atoms): 199 to 350 s each on 16 vCPUs (AMD EPYC).", "RPBE single point in VASP, after a rough start in RPBE, 5 runs (143 to 147 atoms): 197 to 328 s each on 16 vCPUs (AMD EPYC, Intel Xeon).", "HSE06-D3(BJ) single point in VASP, after a rough start in RPBE, 5 runs (143 to 147 atoms): 451 to 737 s each on 32 vCPUs (AMD EPYC, Intel Xeon).", "rev-vdW-DF2 single point of a molecule in VASP, after a rough start in RPBE (4 atoms): 43 s on 8 vCPUs (AMD EPYC).", "RPBE single point of a molecule in VASP, after a rough start in RPBE (4 atoms): 26 s on 8 vCPUs (AMD EPYC).", "HSE06-D3(BJ) single point of a molecule in VASP, after a rough start in RPBE (4 atoms): 36 s on 8 vCPUs (AMD EPYC).", "r²SCAN+rVV10 force constants by finite differences in VASP, 4 runs (143 to 147 atoms): 5,702 to 9,908 s each on 32 vCPUs (AMD EPYC, Intel Xeon).", "r²SCAN+rVV10 force constants by finite differences in VASP (4 atoms): 555 s on 8 vCPUs (AMD EPYC)."]}